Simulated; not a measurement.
{"formula": "C9H7N5", "space_group": "P-1", "property": "refractive index and optical absorption", "method": {"name": "r²SCAN+rVV10 by independent particles, moved to HSE06's gap, without excitons, local fields, phonons or spin–orbit coupling", "program": "dft", "known_error": "In our tests on three crystals of molecules or rare-gas atoms the refractive index was 6 to 9% too high, partly because their relaxed cells are denser than the measured ones."}, "notes": ["Local fields, which are strong in a molecule or a molecular ion, would lower the index most along its bonds, and can halve the birefringence.", "The onsets rest on HSE06's gap, which is too narrow in such crystals, and leave out excitons, which lower a real edge and so take back much of that error, or reverse it. In our two tests, that gap lay 0.3 and 0.4 eV above the measured edge of absorption.", "Coordinates of k are in the reciprocal axes of the conventional cell.", "The remaining notes are on the crystal's structure and ground state.", "In a crystal of molecules, the gap in r²SCAN+rVV10 was typically 35 to 45% narrower than by G₀W₀ in our tests."], "structure": {"cell": {"a": 5.673, "b": 7.107, "c": 11.069, "alpha": 78.58, "beta": 77.75, "gamma": 73.15}, "sites": [["C", "2i", 0.0644, 0.2613, 0.1424], ["C", "2i", 0.097, 0.5107, 0.2517], ["C", "2i", 0.1338, 0.3718, 0.7759], ["C", "2i", 0.1681, 0.6216, 0.8853], ["C", "2i", 0.1697, 0.0763, 0.0969], ["C", "2i", 0.1972, 0.3272, 0.2113], ["C", "2i", 0.2429, 0.1737, 0.7299], ["C", "2i", 0.2659, 0.4388, 0.844], ["C", "2i", 0.2559, 0.7807, 0.5071], ["H", "2i", 0.0658, 0.7752, 0.5448], ["H", "2i", 0.0995, 0.1202, 0.7061], ["H", "2i", 0.2001, 0.5628, 0.3043], ["H", "2i", 0.2653, 0.6741, 0.9407], ["H", "2i", 0.3394, 0.0638, 0.799], ["H", "2i", 0.3764, 0.237, 0.2336], ["H", "2i", 0.4443, 0.3458, 0.8662], ["N", "2i", 0.2551, 0.9262, 0.0591], ["N", "2i", 0.3384, 0.8177, 0.3854], ["N", "2i", 0.3618, 0.23, 0.5036], ["N", "2i", 0.4254, 0.1901, 0.6158], ["N", "2i", 0.4357, 0.7516, 0.5762]], "relaxed_in": "r²SCAN+rVV10", "starting_structure": "a measured one from the Crystallography Open Database"}, "values": {"refractive_index_at_long_wavelengths": 1.8, "electronic_permittivity": 3.22, "refractive_index_at_589_nm": 1.84, "refractive_index_at_589_nm_by_polarisation": {"at 53° from c": 1.64, "at 26° from a": 1.86, "at 35° from b": 2.01}, "birefringence_at_long_wavelengths": 0.318, "birefringence_at_589_nm": 0.368, "abbe_number": 22, "onset_of_direct_absorption_at_1_per_μm_eV": 4.66, "onset_above_band_gap_eV": 0.01, "onset_of_direct_absorption_at_10_per_μm_eV": 4.72, "direct_absorption_at_589_nm_per_μm": 0, "efficiency_of_an_ideal_solar_cell_0.5_μm_thick_by_direct_absorption_percent": 0.0}, "ground_state": {"method": "r²SCAN+rVV10", "program": "dft", "energy_above_hull_meV_per_atom": 303, "magnetic_order": "none"}, "notes_on_the_results": {"notes": ["Every transition is moved up by 0.77 eV, which makes the least direct gap 4.66 eV, as in HSE06. That is also its band gap, to within 0.02 eV.", "The transition across r²SCAN+rVV10's least direct gap, at the zone-boundary point k = (0.5, 0, 0.5), is forbidden or nearly so: its Kane energy 2|p|²/m is under 0.01 eV. The first transition at that point whose mean Kane energy is 1 eV or more lies 0.09 eV higher. But absorption is strong just above that gap, so the transition across the least direct gap doesn't describe the edge.", "Some polarisation reaches 1 per μm at 4.66 eV, and at 4.84 eV all of them do, a spread of 0.18 eV. The first polarisation lies at 29° from b and the last at 51° from c, 90° apart.", "Up to 12 eV, the mean ε₂, smoothed by 0.1 eV, has peaks of 4.9 at 5.0 eV, 3.6 at 6.2 eV, 2.1 at 7.2 eV and 2.3 at 8.9 eV.", "The remaining notes are on the crystal's structure and ground state.", "Its volume ends 8% smaller than in the measured structure from which it began. The calculation leaves out thermal and zero-point expansion."]}, "run_times": {"this_property": ["HSE06 single point with band energies (42 atoms, 18 k-points, bands at 7 k-points): 34 s on 16 vCPUs (AMD EPYC).", "r²SCAN+rVV10 single point with independent-particle optics (42 atoms, 48 k-points, 12-point k-mesh for the optics, 169 bands, k·p interpolation between the k-points): 23 s on 16 vCPUs (AMD EPYC).", "r²SCAN+rVV10 single point with independent-particle optics (42 atoms, 48 k-points, 1 k-point for the optics, 64 empty bands): 21 s on 16 vCPUs (AMD EPYC).", "Together these used 21 vCPU-minutes."]}}